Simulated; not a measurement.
{"formula": "FeCo2Ni", "space_group": "P4/mmm", "property": "magnetocrystalline anisotropy and orbital moments", "method": {"name": "r²SCAN with spin–orbit coupling, in the projected form, by second variation, summed by tetrahedra, without the spins' canting", "program": "dft", "known_error": "On 20 ferromagnetic metals in our tests, given their measured structures and orders, it had the measured easy direction for 16 and the anisotropy constant within a factor of two for 10, but another order can reverse its sign. r²SCAN has no unique form for spins that can tilt. On 60 random magnets with small cells, in the DFT code but with smearing, older PAW data and coarser k-meshes, the spin–orbit part in its multicollinear form, which we trust less, differed from the projected form's by a median of 21%, and had the other sign for 6."}, "notes": ["The anisotropy is for 0 K, and includes the dipolar energy. We haven't tested the orbital moments against measurements.", "The remaining notes are on the crystal's structure and ground state.", "r²SCAN puts the magnetic metals Cr, Fe and Co too low in energy beside many of their compounds, so one that has been made can seem unstable, most of all where that element is among its competing phases.", "r²SCAN can give a metal moments that are too large, or that the real one lacks, and can choose the wrong order."], "caution": "Some of these results are doubtful; see the notes after them.", "values": {"anisotropy_constant_MJ_per_m3": 0.12, "anisotropy_energy_meV_per_magnetic_atom": 0.0081, "easy_axis": "c", "direction_is_clear_of_the_k_point_error": false, "spin_magnetisation_T": 1.89, "orbital_moments_μB": {"spins along c": {"Fe": 0.046, "Co": 0.076, "Ni": 0.042}, "spins along a": {"Fe": 0.053, "Co": 0.069, "Ni": 0.037}}}, "structure": {"cell": {"a": 3.484, "c": 3.609}, "sites": [["Fe", "1a", 0, 0, 0], ["Co", "2e", 0, 0.5, 0.5], ["Ni", "1c", 0.5, 0.5, 0]], "relaxed_in": "r²SCAN", "starting_structure": "a calculated one from the Alexandria database"}, "ground_state": {"method": "r²SCAN", "program": "dft", "energy_above_hull_meV_per_atom": 66, "magnetic_order": "ferromagnetic"}, "notes_on_the_results": {"notes": ["Spin–orbit coupling is added to the collinear state by second variation. In r²SCAN the spin moments within atomic spheres are Fe 2.99, Co 1.91, Ni 0.71 μB. The magnetic atoms are taken to be those of Fe, Co and Ni.", "The easy axis comes out as c. Spins at right angles to it, along a, cost 0.0081 meV per magnetic atom more, so K = 0.118 MJ/m³, to within about 0.067 from the k-points and how they are summed. K is too near its error, so which direction is easier isn't settled.", "In meV per magnetic atom, the energy along a less that along c is made of −0.0023 from spin–orbit coupling in second variation with smearing, +0.0056 from removing the smearing and +0.0048 from the dipolar fields between the atoms (without a sample's shape). Half the change in each element's spin–orbit energy is Fe −0.0174, Co +0.0207, Ni −0.0057. That splits what two elements cause together equally between them, and would add up to the first part if second order were exact. The shares leave out what removing the smearing adds, so they are at best a rough guide to which element causes the anisotropy.", "Orbital moments are means over a site's atoms, projected on orthogonalised (Löwdin) atomic orbitals, in second variation, and positive where parallel to the atom's spin.", "The anisotropy field 2|K|/M would be 0.157 T and the hardness 0.20, but no field, magnetic hardness or energy product is given as a value, since K's sign isn't settled.", "The elements' parts nearly cancel, so second variation may be far off a self-consistent result.", "The dipolar part is summed over the spin density of the run without spin–orbit coupling. It leaves out each atom's field on itself, taking an atom to be all the points that lie nearest to it. With touching spheres as the atoms, it would be +0.0047 meV per magnetic atom, in place of +0.0048.", "In its projected form, r²SCAN sees the spin density only along the direction that is being tested, so a tilt of the spins away from that direction has no exchange field. Symmetry lets the spins cant when they lie along some of these directions. The projected form leaves out the energy of that canting, which can exceed the whole anisotropy, and reverse its sign.", "The finest k-mesh has 6,912 points. The directions' energies are summed on it by tetrahedra, which have no smearing but converge more slowly with the k-mesh. The density, the spin and orbital moments and the elements' shares have a Gaussian smearing of 0.1 eV. The PAW data and the cutoff, of 561 eV, are the defaults of the DFT code."]}, "run_times": {"this_property": ["r²SCAN single point (4 atoms, 864 k-points, spin-polarised): 33 s on 4 vCPUs (Intel Xeon).", "NumPy and SciPy, dipolar sum over the spin density: 3 s on 4 vCPUs (Intel Xeon).", "r²SCAN single point with force-theorem magnetic anisotropy, continued from the converged state (4 atoms, 864 k-points, 6,912-point k-mesh for the non-self-consistent bands, spin-polarised): 3.9 min on 4 vCPUs (Intel Xeon).", "Together these used 18 vCPU-minutes."]}}